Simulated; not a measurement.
{"formula": "PtAs2", "space_group": "Pa-3", "property": "the elastic constants, and the bulk, shear and Young's moduli", "method": {"name": "small strains, starting from the crystal as relaxed in SCAN", "program": "VASP 6.6.1", "run_in": "SCAN", "as_run": ["VASP strained the relaxed crystal, in SCAN."], "in_general": "The cell is strained slightly along each independent direction, its atoms are relaxed, and the elastic constants are read from the stresses, in the ground state's own method and magnetic order. The moduli are Hill's means for a dense polycrystal at 0 K. They say how a perfect crystal gives at first, and nothing of when it yields or breaks. Our DFT code, VASP or ABINIT gives the forces and stresses, and our own scripts fit the constants to them. Outside our DFT code they also relax the atoms, and they correct VASP's stress for its cutoff."}, "notes": ["VASP strained the relaxed crystal, in SCAN."], "structure": {"cell": {"a": 5.97}, "sites": [["Pt", "4a", 0, 0, 0], ["As", "8c", 0.3834, 0.3834, 0.3834]], "relaxed_in": "SCAN", "starting_structure": "a measured one from the Crystallography Open Database"}, "values": {"bulk_modulus_in_GPa": 162, "shear_modulus_in_GPa": 104, "Young's_modulus_in_GPa": 257}, "notes_on_the_results": {"notes": ["Elastic constants in GPa (atoms relaxed under strains of about 1%): C₁₁ = 350, C₁₂ = 68.1, C₄₄ = 85.0.", "A polycrystal, by Hill's mean: bulk modulus 162 GPa, shear modulus 104 GPa, Young's modulus 257 GPa, Poisson's ratio 0.24."]}, "run_times": {"this_calculation": ["The learned potential PET-OMat, finite-difference Hessian to precondition DFT's relaxation, 2 runs (12 atoms): 12 s each on 4 vCPUs (AMD EPYC).", "VASP, SCAN relaxation in a fixed cell for the elastic constants, 2 runs (12 atoms, 250 k-points, 3 steps): 6.3 to 7.3 min each on 32 vCPUs.", "Together these used 7.3 vCPU-hours."]}}